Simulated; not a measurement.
{"formula": "Zr4RhPt", "space_group": "I422", "property": "plasma frequency and Fermi velocity", "method": {"name": "r²SCAN", "program": "The DFT code and BoltzTraP2 26.3.1", "known_error": "In our tests on 28 metals, its plasma frequencies missed the measured ones by 13% in the median and were mostly too high, most of all in the magnets Fe and FeSn, at 1.7 and 2.6 times the measured."}, "notes": ["BoltzTraP2 interpolated the bands from 1063 irreducible k-points. The sums over the Fermi surface are at 300 K, without spin–orbit coupling. The plasma frequency is Drude's, unscreened. All electrons are taken to have one mean free path λ, which isn't calculated. Correlations that make electrons heavier are left out."], "values": {"plasma_frequency_eV": 3.02, "rms_fermi_velocity_1e5_m_per_s": 2.4, "resistivity_times_mean_free_path_1e-16_ohm_m2": 14.2, "lowest_plasma_frequency_eV": 2.99, "highest_plasma_frequency_eV": 3.04, "resistivity_times_mean_free_path_along_best_axis_1e-16_ohm_m2": 13.4, "resistivity_times_mean_free_path_along_worst_axis_1e-16_ohm_m2": 15.9}, "structure": {"cell": {"a": 6.581, "c": 5.552}, "sites": [["Zr", "8j", 0.1627, 0.6627, 0.25], ["Rh", "2a", 0, 0, 0], ["Pt", "2b", 0, 0, 0.5]], "relaxed_in": "r²SCAN", "starting_structure": "a calculated one from the Alexandria database"}, "ground_state": {"method": "r²SCAN", "program": "dft", "energy_above_hull_meV_per_atom": 0, "magnetic_order": "none"}, "notes_on_the_results": {"notes": ["The plasma frequency is 3.04 eV in the ab plane and 2.99 along c, with a root mean square of 3.02. On their own k-mesh, these sums have 1.22 states per eV and atom at the Fermi level.", "The resistivity times λ is 13.4 × 10⁻¹⁶ Ω m² in the ab plane and 15.9 along c, with a harmonic mean of 14.2."]}, "run_times": {"this_property": ["r²SCAN single point with band energies, 2 runs (6 atoms, 360 k-points): 14 s (bands at 75 k-points) and 21 s (bands at 163 k-points) on 4 vCPUs (AMD EPYC).", "r²SCAN single point with band energies, 5 runs (6 atoms, 360 k-points): from 10 s (bands at 320 k-points) to 20 s (bands at 1,063 k-points) on 16 vCPUs (AMD EPYC), summing to 68 s.", "BoltzTraP2, band interpolation and Boltzmann transport, 4 runs (6 atoms, 6 bands): from 3 s (75 irreducible k-points) to 12 s (1,063 irreducible k-points) on 4 vCPUs (AMD EPYC), summing to 24 s.", "Together these used 22 vCPU-minutes."]}}